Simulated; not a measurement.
{"formula": "EuZn2P2", "space_group": "P-3m1", "property": "sound speeds, the Debye temperature, and rough estimates of the thermal conductivity", "method": {"name": "Christoffel's equation for sound, starting from the crystal as relaxed in r²SCAN+rVV10", "program": "dft", "run_in": "r²SCAN+rVV10", "by_quantity": ["Debye temperature, longitudinal speed of sound, transverse speed of sound: r²SCAN+rVV10, from the elastic constants"], "in_general": "The elastic constants, from strained cells in the ground state's own method, give the speeds and the Debye temperature. Cahill's model gives the conductivity of a glass, and Slack's formula a rough one for the crystal, with no scattering calculated and the anharmonicity guessed from Poisson's ratio. In our test on 51 measured crystals, with r²SCAN's elastic constants, Slack's was typically off by a factor of 2.6, either way. The ground state's own program gives the stresses. Our own scripts fit the elastic constants to them, and apply the published formulas."}, "structure": {"cell": {"a": 4.043, "c": 6.849}, "sites": [["Eu", "1a", 0, 0, 0], ["Zn", "2d", "1/3", "2/3", 0.3665], ["P", "2d", "1/3", "2/3", 0.7315]], "relaxed_in": "r²SCAN+rVV10", "starting_structure": "a calculated one from the Materials Project"}, "values": {"longitudinal_sound_speed_of_a_polycrystal_in_km/s": 4.83, "shear_sound_speed_of_a_polycrystal_in_km/s": 2.84, "Debye_mean_of_the_sound_speeds_in_km/s": 3.13, "highest_sound_speed_in_any_direction_in_km/s": 5.17, "lowest_sound_speed_in_any_direction_in_km/s": 2.5, "acoustic_impedance_of_a_polycrystal_in_MRayl": 28.5, "Debye_temperature_from_the_elastic_constants_in_K": 346, "least_lattice_thermal_conductivity_at_300_K_by_Cahill's_model_in_W/(m_K)": 0.75, "lattice_thermal_conductivity_at_300_K_by_Slack's_formula_in_W/(m_K)": null}, "notes_on_the_results": {"notes": ["Sound, from the elastic constants by the DFT code's r²SCAN+rVV10: in a polycrystal 4.83 km/s lengthwise and 2.84 in shear, from a bulk modulus of 74.6 GPa, a shear modulus of 47.5 GPa and a density of 5.90 g/cm³. Its acoustic impedance is 28.5 MRayl.", "The three waves' speeds in km/s are 5.08, 3.23 and 2.50 along a; 4.63, 2.67 and 2.67 along c. Over all directions they range from 2.50 to 5.17.", "Debye temperature: 346 K, from a mean speed of 3.13 km/s, which is over the single crystal's directions and weights the slowest waves most.", "Cahill's model gives 0.75 W/(m K) at 300 K for the conductivity that its lattice would have as a glass, which is roughly the least that it could have.", "In r²SCAN+rVV10 it is a metal, whose electrons carry and scatter heat, so Slack's estimate is left out."]}, "run_times": {"this_calculation": ["r²SCAN+rVV10 relaxation in a fixed cell for the elastic constants, 5 runs (5 atoms, 2,890 k-points, spin-polarised): from 83 s (3 steps) to 4.4 min (4 steps) on 16 vCPUs, summing to 15 min."]}}